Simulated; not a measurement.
{"material": "amorphous In₃₂Sn₂₈Zn₂₀Zr₂₀ oxide", "nominal_atomic_percent": {"In": 12.12, "O": 62.12, "Sn": 10.61, "Zn": 7.58, "Zr": 7.58}, "how_its_cells_were_made": "The learned potential PET-MAD-S 1.6 cooled 6 melts of about 100 atoms (starting temperature 3700 to 4200 K) at 81 to 92 K/ps, with its pressure corrected to DFT's, to 45% of their starting temperature, and then to 300 K in a few ps. VASP, in r²SCAN+rVV10 without spin, then relaxed each glass's atoms and volume at 0 K. Springs kept the hot anions from pairing. So fast a quench leaves more disorder than a real glass has, and the composition may really crystallise or unmix.", "cell": "Number 3 of 6. One cell's values scatter about the glass's.", "atoms_in_the_cell": {"In": 12, "O": 62, "Sn": 10, "Zn": 8, "Zr": 8}, "structure": {"method": "A learned potential's quench, last relaxed in r²SCAN+rVV10 by our DFT code.", "cubic_cell_side_angstrom": 10.845, "positions_angstrom": {"In": [[0.02, 10.55, 6.64], [1.42, 6.25, 9.88], [6.1, 0.63, 7.94], [7.69, 0.53, 0.38], [7.74, 6.15, 0.19], [8.62, 2.71, 5.8], [9.75, 3.6, 0.52], [8.71, 5.26, 3.65], [2.81, 9.33, 8.63], [7.4, 10.61, 5.2], [10.58, 9.21, 3.61], [10.13, 8.73, 0.16]], "O": [[4.51, 3.89, 5.15], [3.2, 5.68, 10.78], [0.83, 4.71, 0.7], [7.36, 1.55, 9.42], [1.67, 10.04, 10.43], [9.31, 7.33, 7.18], [8.62, 9.23, 4.34], [10.64, 5.2, 6.6], [4.1, 10.33, 0.99], [8.27, 4.41, 9.96], [7.11, 6.69, 8.63], [1.69, 3.57, 3.52], [8.98, 3.57, 7.66], [6.27, 4.49, 2.83], [7.64, 4.54, 5.3], [5.62, 6.59, 6.22], [0.87, 10.5, 2.14], [6.45, 7.49, 1.19], [10.2, 3.17, 4.53], [7.25, 6.74, 3.81], [7.24, 1.81, 4.34], [2.31, 1.16, 4.42], [4.85, 1.61, 3.29], [7.9, 1.01, 6.77], [10.65, 5.91, 3.89], [3.61, 8.6, 6.0], [0.97, 7.62, 0.59], [1.83, 3.49, 6.54], [3.9, 7.82, 1.16], [5.84, 1.79, 0.73], [6.72, 10.09, 1.75], [8.19, 2.35, 1.51], [3.82, 3.98, 1.8], [10.84, 2.15, 1.7], [7.1, 9.51, 9.92], [4.45, 8.15, 9.24], [6.79, 9.44, 7.09], [5.93, 5.06, 0.09], [9.09, 7.41, 9.89], [1.49, 7.81, 3.02], [9.65, 10.69, 0.17], [3.29, 9.52, 3.53], [10.56, 1.65, 7.18], [3.82, 5.4, 8.04], [5.39, 2.59, 7.42], [4.29, 2.98, 9.8], [5.04, 0.37, 5.97], [4.52, 10.78, 9.23], [10.65, 5.22, 9.07], [1.97, 3.57, 9.13], [10.43, 0.31, 4.63], [1.97, 6.28, 5.55], [1.42, 7.7, 8.33], [9.58, 10.0, 8.24], [4.33, 6.38, 3.54], [2.38, 1.77, 0.56], [0.6, 8.79, 5.56], [6.0, 9.33, 4.15], [10.53, 2.18, 9.83], [9.35, 8.26, 2.06], [2.13, 10.65, 7.17], [9.15, 5.36, 1.61]], "Sn": [[7.44, 8.47, 2.85], [5.83, 5.4, 4.69], [2.59, 3.78, 0.23], [0.56, 0.82, 0.31], [4.16, 1.19, 10.72], [6.49, 2.54, 2.54], [8.12, 8.57, 8.37], [0.43, 7.15, 6.67], [0.91, 4.58, 4.99], [2.98, 7.59, 4.39]], "Zn": [[5.0, 10.53, 2.87], [5.51, 2.25, 5.45], [9.1, 1.19, 8.53], [5.62, 8.42, 5.88], [3.54, 3.09, 3.57], [5.23, 6.6, 8.17], [0.31, 6.19, 2.0], [6.45, 3.34, 10.07]], "Zr": [[4.67, 5.83, 1.42], [5.37, 8.91, 0.01], [0.56, 1.72, 3.57], [0.31, 3.39, 7.99], [3.63, 3.6, 7.71], [3.24, 10.62, 5.44], [2.35, 9.07, 1.53], [8.84, 5.47, 8.18]]}}, "density": {"method": "The volume that VASP's r²SCAN+rVV10 gave after the learned potential's quench.", "known_error": "It was 4% from the measured density (root mean square) in 45 oxide glasses and dense films.", "g_per_cm3": 6.26}, "thermal_conductivity": {"method": "Calculated by the harmonic theory of Allen and Feldman, in r²SCAN+rVV10 without spin, by our plane-wave PAW DFT code. That relaxed the cell's atoms again at its volume, to 0.003 eV/Å, and found its force constants by perturbation theory, at 500 eV and Γ. They were interpolated to 4×4×4 wavevectors, with the long-ranged forces of the Born charges. A mode's diffusivity sums its couplings to the others by the heat flux, and we gave that sum's delta function a Gaussian's standard deviation of 1 meV, which is four spacings of the lower half of the modes. The modes have Bose–Einstein statistics, and the structure is frozen at every temperature. Anharmonicity, the long free paths of sound waves, any electrons' heat and a film's interfaces are left out.", "known_error": "It usually reads low, and it failed its check on films. For about 55 bulk oxide glasses at room temperature, it gave a median 0.8 of the measured value, and 0.65 to 1.1 for eight in ten. About a quarter of those were measured as diffusivities, which we multiplied by our own heat capacities. For 19 oxide and nitride films the median was 0.8 too, but that range was 0.5 to 1.6, and it predicted the changes between one laboratory's films no better than assuming none. In–Zn and In–Ga–Zn oxides read 0.45 to 0.75, and no oxide of Hf or Zr could be checked. Other temperatures are nearly unchecked, and the cold values can be much lower still, as Si₃N₄'s was at 100 K.", "at_300_k_w_per_m_k": 0.858, "along_x_y_and_z_at_300_k_w_per_m_k": [0.869, 0.893, 0.814], "by_temperature_w_per_m_k": {"100 K": 0.461, "150 K": 0.618, "200 K": 0.729, "250 K": 0.805, "300 K": 0.858, "400 K": 0.923, "500 K": 0.959, "600 K": 0.979}}, "dielectric_response": {"method": "Perturbation theory in r²SCAN+rVV10 by our DFT code, on a shifted 2×2×2 mesh, with the ions' part from the harmonic modes at Γ. One soft mode can dominate that part in a cell.", "known_error": "These weren't themselves checked against measurements. In 356 oxide cells both constants were a median 2% above those of a method in VASP, whose static constant erred by about 25% against measured oxides. That one was 1.6 to 1.8 times too high for five of nine films with much La or Zr, and only 0.4 to 0.6 of the four highest measured constants, those of Nb₂O₅, SrTa₂O₆, LaLuO₃ and a bismuth borate.", "electronic_dielectric_constant": 4.35, "static_dielectric_constant": 17.7, "mean_born_charges_e": {"In": 3.35, "O": -2.21, "Sn": 4.01, "Zn": 2.28, "Zr": 4.82}}, "run_times": ["r²SCAN+rVV10 relaxation, perturbation theory with a field and Allen–Feldman sums in our DFT code (100 atoms): 612 s on 16 vCPUs (AMD EPYC)."]}